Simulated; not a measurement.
{"formula": "Cs4KCr3Cl12", "space_group": "I4/mmm", "property": "band gap", "method": {"name": "HSE06, without phonons or spin–orbit coupling", "program": "dft", "known_error": "In our tests on 44 magnetic insulators of 3d metals, HSE06 missed the measured gap, mostly an edge of absorption, by 0.7 eV on average, and was usually too wide."}, "notes": ["Whether the gap is direct is left open, since the calculated cell is nearly 4 copies of a smaller one, whose bands it folds together.", "HSE06 can hold up moments and open a false gap in a compound that is really a metal, as many with one d electron or a mixed valence are.", "The remaining notes are on the crystal's structure and ground state.", "r²SCAN+U+rVV10 can choose the wrong magnetic order, or give one to a crystal that really has none.", "With a U, an order of the d orbitals can distort a crystal far more than it really does."], "caution": "The crystal's structure or ground state is in some doubt; see the notes after the results.", "values": {"band_gap_eV": 1.44, "gap_type": null, "least_direct_gap_eV": null, "sizes_of_the_largest_moments_within_atomic_spheres_μB": {"Cr": 3.37}}, "structure": {"cell": {"a": 10.37, "c": 10.238}, "sites": [["Cs", "8f", 0.25, 0.25, 0.25], ["K", "2a", 0, 0, 0], ["Cr", "2b", 0, 0, 0.5], ["Cr", "4c", 0, 0.5, 0], ["Cl", "4d", 0, 0.5, 0.25], ["Cl", "4e", 0, 0, 0.2747], ["Cl", "8i", 0.2765, 0, 0], ["Cl", "8j", 0.2642, 0.5, 0]], "relaxed_in": "r²SCAN+U+rVV10 (U = 1 eV on Cr)", "starting_structure": "a calculated one from the Alexandria database"}, "ground_state": {"method": "r²SCAN+U+rVV10", "program": "dft", "energy_above_hull_meV_per_atom": 8, "band_gap_eV": 0.29, "magnetic_order": "ferromagnetic"}, "notes_on_the_results": {"notes": ["The remaining notes are on the crystal's structure and ground state.", "The crystal's relaxation began in space group Im-3m with 20 atoms in the primitive cell, and didn't keep that symmetry.", "The gap depends on the magnetic order: on the k-points of the final runs in r²SCAN+U+rVV10, an order with opposed spins at +8.2 meV per Cr has a gap about 0.7 eV wider than the given order's."]}, "run_times": {"this_property": ["HSE06 single point with band energies, 2 runs (20 atoms, 16 k-points, bands at 5 k-points, spin-polarised): 63 to 99 s each on 16 vCPUs (Intel Xeon)."]}}